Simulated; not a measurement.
{"formula": "SrPdAu4In", "space_group": "I-4m2", "property": "relaxed structure and formation energy", "method": {"name": "r²SCAN", "program": "dft", "known_error": "On alloys and other crystals with few anions or none in our tests, it missed measured formation enthalpies by 0.05 eV per atom and volumes by 1.5% on average. Its competing phases and elements may have used any of our builds. Put on one zero, their energies agreed within 0.13 meV per atom in nine of ten, but about one magnetic run in fifty ended in another state."}, "notes": ["A learned potential took the relaxation's first steps, and DFT finished it. No distortion of lower symmetry was looked for, except any that an order of spins or orbitals brings, so the crystal may be unstable against one.", "The values with spin–orbit coupling rest on a further run, with no atom moved. All the others leave it out.", "The hull is built from a list of measured and predicted phases of these elements, in the same method. Most of those were relaxed by a learned potential and then loosely by DFT, which in a few left the potential's cell as it was.", "In our tests the cohesive energies of 22 transition metals missed by 0.4 eV per atom on average, and a compound carries its elements' errors in proportion.", "The states at the Fermi level are averaged over about 0.1 eV.", "The formation energy is relative to fcc Sr (ferromagnetic in r²SCAN, unlike the real metal; the moments lower that metal by about 8 meV per Sr atom), fcc Pd (ferromagnetic in r²SCAN, unlike the real metal; the moments lower that metal by about 10 meV per Pd atom), fcc Au and tetragonal In.", "Our list of phases has no other structure of this formula, so none was compared."], "structure": {"cell": {"a": 7.255, "c": 5.381}, "sites": [["Sr", "2a", 0, 0, 0], ["Pd", "2c", 0, 0.5, 0.25], ["Au", "8g", 0.305, 0.305, 0], ["In", "2d", 0, 0.5, 0.75]], "relaxed_in": "r²SCAN", "before_relaxation": {"source": "a calculated one, made by putting other elements into a structure from the Materials Project or the Crystallography Open Database and relaxing it with the learned potential PET-OMat", "space_group": "I-4m2", "cell": {"a": 7.319, "c": 5.435}, "sites": [["Sr", "2a", 0, 0, 0], ["Pd", "2c", 0, 0.5, 0.25], ["Au", "8g", 0.3057, 0.3057, 0], ["In", "2d", 0, 0.5, 0.75]]}}, "values": {"formation_energy_eV_per_atom": -0.553, "energy_above_hull_meV_per_atom": 0, "cohesive_energy_eV_per_atom": 3.69, "band_gap_eV": 0.0, "states_at_fermi_level_per_eV_per_atom": 0.44, "unenhanced_sommerfeld_coefficient_mJ_per_K2_per_mol_of_atoms": 1.03, "density_g_per_cm3": 12.86, "volume_Å3_per_atom": 20.23, "magnetic_order": "none", "formation_energy_with_spin_orbit_eV_per_atom": -0.551, "band_gap_with_spin_orbit_eV": 0.0, "states_at_fermi_level_with_spin_orbit_per_eV_per_atom": 0.45, "dimensions_of_bonding": 3, "is_polar": false, "nearest_neighbours_Å": {"Pd–In": 2.69, "Au–Au": 2.83, "Sr–Au": 3.13}, "neighbours": {"Sr": "12 Au (4 at 3.13 and 8 at 3.35 Å)", "Pd": "2 In at 2.69 Å and 8 Au at 2.95 Å", "Au": "4 Au (2 at 2.83 and 2 at 2.92 Å), 2 Pd at 2.95 Å, 2 In at 2.95 Å and 3 Sr (1 at 3.13 and 2 at 3.35 Å)", "In": "2 Pd at 2.69 Å and 8 Au at 2.95 Å"}, "shortest_distances_of_other_pairs_Å": {"Sr–Pd": 3.87, "Sr–In": 3.87}, "lowest_mixture_of_other_formulas": [{"formula": "SrAu5", "space_group": "P6/mmm", "share_of_atoms": 0.308, "formation_energy_eV_per_atom": -0.482, "structure_is_from": "the Materials Project"}, {"formula": "SrAu5In", "space_group": "I-4m2", "share_of_atoms": 0.308, "formation_energy_eV_per_atom": -0.485, "structure_is_from": "the Materials Project"}, {"formula": "Pd13In9", "space_group": "P-3m1", "share_of_atoms": 0.242, "formation_energy_eV_per_atom": -0.588, "structure_is_by_analogy": true}, {"formula": "SrAu2", "space_group": "Imma", "share_of_atoms": 0.143, "formation_energy_eV_per_atom": -0.793, "structure_is_from": "the Materials Project"}], "energy_above_that_mixture_meV_per_atom": 0}, "notes_on_the_results": {"notes": ["No lower state came from starting with parallel or opposed spins."]}, "run_times": {"relaxation_and_ground_state": ["The learned potential PET-MAD, first guess at the structure, which DFT may not use (7 atoms): 17 s on 4 vCPUs (AMD EPYC).", "r²SCAN single point, 7 runs: from 10 s (7 atoms, 256 k-points, light settings) to 30 s (14 atoms, 128 k-points, spin-polarised, light settings) on 4 vCPUs, summing to 2.2 min.", "r²SCAN single point, 2 runs (14 atoms, 128 k-points, spin-polarised, light settings): 15 to 19 s each on 16 vCPUs (AMD EPYC).", "r²SCAN relaxation (7 atoms, 256 k-points, 4 steps): 20 s on 4 vCPUs (Intel Xeon).", "r²SCAN relaxation (7 atoms, 9×9×9 k-mesh, 4 steps): 9 s on 16 vCPUs (AMD EPYC).", "r²SCAN single point with band energies (7 atoms, 320 k-points, bands at 150 k-points): 33 s on 4 vCPUs (AMD EPYC).", "r²SCAN single point with density of states (7 atoms, 6×6×6 k-mesh, 12×12×12 k-mesh for the density of states): 26 s on 4 vCPUs (AMD EPYC).", "r²SCAN+SOC single point with density of states (7 atoms, 6×6×6 k-mesh, 12×12×12 k-mesh for the density of states): 30 s on 16 vCPUs (AMD EPYC).", "Together these used 35 vCPU-minutes."]}}